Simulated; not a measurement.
{"formula": "MnPt2Cu6", "space_group": "C2/m", "property": "Bader charges", "method": {"name": "r²SCAN, with Bader's analysis of the density", "program": "our DFT code", "known_error": "In our tests on over 100 crystals, our DFT code's and VASP's mean charges of an element differed by 0.01 e in the median, and by about 0.3 e at most, in perchlorates, where our DFT code's match a calculation with all the electrons."}, "notes": ["Sites are numbered by element in the order of the structure's list, and are given only where an element's atoms differ by 0.05 e or more.", "A Bader charge is not an oxidation state: in a salt it's usually smaller, and in an alloy it also counts how the atoms share the space.", "Our own script averages the atoms' charges, and gives any maximum of the density on a bond between two like atoms of a non-metal or metalloid to those atoms.", "Electrons between the atoms, as in an electride, count as an atom's unless the density has a maximum there.", "The values leave out spin–orbit coupling.", "The remaining notes are on the crystal's structure and ground state.", "r²SCAN can give a metal moments that are too large, or that the real one lacks, and can choose the wrong order."], "values": {"mean_charges_e": {"Mn": 0.92, "Pt": -0.79, "Cu": 0.11}, "charges_of_unlike_sites_e": {"Cu1": 0.16, "Cu2": 0.13, "Cu3": 0.03}, "mean_basin_volumes_Å3": {"Mn": 10.1, "Pt": 18.1, "Cu": 11.3}}, "structure": {"cell": {"a": 11.077, "b": 3.67, "c": 5.919, "beta": 108.1}, "sites": [["Mn", "2a", 0, 0, 0], ["Pt", "4i", 0.4441, 0, 0.6726], ["Cu", "4i", 0.1172, 0, 0.6713], ["Cu", "4i", 0.2259, 0, 0.3324], ["Cu", "4i", 0.3266, 0, 0.9992]], "relaxed_in": "r²SCAN", "starting_structure": "a calculated one from the Alexandria database"}, "ground_state": {"method": "r²SCAN", "program": "our DFT code", "energy_above_hull_meV_per_atom": 47, "magnetic_order": "antiferromagnetic"}, "run_times": {"this_property": ["Our DFT code, r²SCAN single point with Bader charges (18 atoms, 450 k-points, spin-polarised): 2.6 min on 16 vCPUs (AMD EPYC)."]}}